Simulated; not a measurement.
{"formula": "PbCPH6Br3", "space_group": "Pm", "property": "orbital make-up of the electronic states", "method": {"name": "r²SCAN+rVV10, with Löwdin's projections of the states", "program": "our DFT code", "known_error": "In our tests on 61 crystals, our DFT code and VASP agreed within 0.05 eV on a centre and 1 point on a share nine times in ten, but another choice of orbitals often changes a share by 10 to 60% of itself, and typically moves a centre by 0.1 eV, or by 0.3 for an early metal's d and 0.7 for a metal's p."}, "notes": ["Our DFT code projects the states on free atoms' orbitals, made orthogonal by Löwdin's method, and our own script averages over energy, so counts and shares are approximate.", "A shell's centre is the mean energy of the middle 80% of its filled states, over all its element's atoms, and its marks are the means around their 10% and 90% points. Its count includes its share of the bonds, so a formally empty shell has one too.", "Energies are from the valence-band top, and states are counted down to −12 eV, or −17 for Pb 6s, Pb 6p, C 2p, P 3p and Br 4p. A shell may have gaps between its marks, so its centre is a mean and needn't be a level. Weight in a distant band can pull a mark far out, and the centre too.", "The shares of the highest filled and the lowest empty state are means over any states that are degenerate with them. Those within 0.3 eV can differ, since a flatter band nearby can outweigh that state.", "The rest of the states lies in shells that aren't named, such as most elements' outer s, or in no orbital, as between the atoms.", "These states are calculated without spin–orbit coupling, which would split Br 4p and Pb 6p, and could mix or swap the make-up of the band edges.", "The remaining notes are on the crystal's structure and ground state.", "Without spin–orbit coupling, the gap in r²SCAN+rVV10 of a halide of Tl or Pb is typically about 10% too narrow.", "With spin–orbit coupling a gap in r²SCAN+rVV10 is usually too narrow, so it needn't be nearer the real one than the gap without."], "caution": "The crystal's structure or ground state is in some doubt; see the notes after the results.", "structure": {"cell": {"a": 5.966, "b": 6.052, "c": 5.995, "beta": 95.6}, "sites": [["Pb", "1a", 0, 0, 0], ["C", "1b", 0.387, 0.5, 0.5996], ["P", "1b", 0.5944, 0.5, 0.405], ["H", "1b", 0.2211, 0.5, 0.5058], ["H", "1b", 0.8104, 0.5, 0.518], ["H", "2c", 0.4077, 0.3523, 0.7038], ["H", "2c", 0.5726, 0.3126, 0.2667], ["Br", "1a", 0.5, 0, -0.0234], ["Br", "1a", 0.9652, 0, 0.5088], ["Br", "1b", 0.9966, 0.5, 0.0268]], "relaxed_in": "r²SCAN+rVV10", "starting_structure": "a calculated one from the Alexandria database"}, "values": {"filled_shells": {"Pb 6s": {"electrons_per_atom": 2.0, "centre_eV": -7.1, "lower_mark_eV": -8.9, "upper_mark_eV": -1.4}, "Pb 6p": {"electrons_per_atom": 1.4, "centre_eV": null, "lower_mark_eV": null, "upper_mark_eV": -1.9}, "C 2p": {"electrons_per_atom": 3.6, "centre_eV": null, "lower_mark_eV": null, "upper_mark_eV": -4.8}, "P 3p": {"electrons_per_atom": 2.9, "centre_eV": null, "lower_mark_eV": null, "upper_mark_eV": -4.6}, "H 1s": {"electrons_per_atom": 0.7, "centre_eV": -6.47, "lower_mark_eV": -11.4, "upper_mark_eV": -5.1}, "Br 4p": {"electrons_per_atom": 5.5, "centre_eV": -2.0, "lower_mark_eV": -3.5, "upper_mark_eV": -1.3}}, "shares_within_0.3_eV_of_the_valence_band_top_percent": {"Br 4p": 67, "Pb 6s": 26, "Pb 6p": 6, "the rest": 1}, "shares_within_0.3_eV_of_the_conduction_band_bottom_percent": {"Pb 6p": 84, "Br 4p": 3, "the rest": 11}, "shares_of_the_highest_filled_state_percent": {"Br 4p": 70, "Pb 6s": 28, "Pb 6p": 1, "the rest": 1}, "shares_of_the_lowest_empty_state_percent": {"Pb 6p": 87, "the rest": 11}}, "ground_state": {"method": "r²SCAN+rVV10", "program": "our DFT code", "energy_above_hull_meV_per_atom": 3, "magnetic_order": "none"}, "notes_on_the_results": {"notes": ["Part of Pb 6p lies far down, among the s bands, which pull its lower mark down to −14.4 eV, and can pull its centre too, which comes out at −4.48 eV, so neither is given as a value.", "Part of C 2p lies far down, among the s bands, which pull its lower mark down to −7.6 eV, and can pull its centre too, which comes out at −5.72 eV, so neither is given as a value.", "Part of P 3p lies far down, among the s bands, which pull its lower mark down to −8.7 eV, and can pull its centre too, which comes out at −6.27 eV, so neither is given as a value.", "The remaining notes are on the crystal's structure and ground state.", "The crystal's strongest bonds, judged by their lengths, formed layers before its relaxation, and now form a three-dimensional network."]}, "run_times": {"this_property": ["Our DFT code, r²SCAN+rVV10 single point with density of states (12 atoms, 100 k-points, 900-point k-mesh for the density of states): 17 s on 16 vCPUs (AMD EPYC)."]}}